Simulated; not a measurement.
{"material": "YIr₂ on BP(001)", "family": "metallic compounds on III–V and II–VI semiconductors", "design": {"semiconductor": "BP", "face": "(001)", "contact": "YIr2"}, "name": "YIr₂ on BP(001)", "semiconductor": "BP", "semiconductor_face": "(001)", "contact": "YIr2", "contact_structure": "relaxed from COD 2310885", "contact_space_group": "Fd-3m", "spin": "none, so any magnetic order is left out", "terminating_element": null, "segregated_element": null, "method": "Periodic cells of alternating semiconductor and contact, each with two interfaces and its own orientation of the contact, which takes the strain. The learned potential PET-MAD chose each cell's endings and arrangement. Our DFT code then relaxed all but the semiconductor's middle in r²SCAN (PAW, 480 eV). A barrier joins r²SCAN's Fermi level to the bulk's HSE06 band edges through the electrostatic potential in that middle, with spin–orbit coupling in the valence edge. It and the interface energy are means of the cell's two interfaces. The interface energy is against the bulk semiconductor and the strained contact, whose strain energy is the learned potential's, at the chemical potentials given, which are in the middle of any range that is left free, and against the pure element for any added atoms. That with no reservoir has each cell at the potentials that favour it least, of those that the two crystals allow. A relaxation has settled once its forces are under 0.12 eV/Å and the next step promises under 0.03 eV, or once they are under 0.35 eV/Å and two steps have gained under 0.03 eV.", "check_against_measurements": {"summary": "This method failed its comparison with measurements on such contacts. Against 47 published barriers of cleanly laid contacts on III–V crystals, nearly all pure metals and two on an antimony-covered face, it was 0.30 eV off (root mean square), and 0.19 eV too low on average. The difference between two contacts on one crystal was 0.22 eV off, which is worse than the 0.17 eV of predicting none, though the difference between two semiconductors under one metal did beat that. These compounds, the ordered alloys and interface energies are unchecked. So these values are this method's, and aren't known to be a real contact's.", "properties": {}}, "notes": ["with one cell, the barrier is that of the arrangement found, and another search could give a different one", "every interface is clean and at 0 K; the search lets the outer 3 to 4 Å of each crystal mix, which for a reactive metal can take up most or all of the contact, as that may be only 11 Å thick", "the search is short and can miss the lowest arrangement, and the barriers have no image lowering or band bending", "the k-mesh is shifted to leave out the zone's centre, so states at a band's very edge aren't sampled; a negative barrier means that the Fermi level lies in the band, and its size is rough", "VASP supplied the band edges' small steps from the k-mesh to the true extrema, and the spin–orbit shift"], "caution": "Some of these results are doubtful; see the notes after them.", "electron_barrier_eV": 1.01, "hole_barrier_eV": 0.94, "hse06_band_gap_eV": 1.95, "interface_energy_J_per_m2": 1.19, "interface_energy_with_no_reservoir_J_per_m2": 1.67, "values_are": "means over the cells", "cells_without_a_result": 0, "barrier_standard_error_eV": 0.14, "barrier_standard_error_is": "from the 0.14 eV by which such a contact's cells usually scatter", "chemical_potentials_against_the_elements_eV": {"B": -0.48, "P": -0.48, "Y": -1.33, "Ir": -0.66}, "cells": [{"contact_face": "(100)", "contact_strains_percent": [-5.0, -5.0], "area_angstrom2": 51.3, "formula": "B50Ir27P55Y14", "electron_barrier_eV": 1.01, "hole_barrier_eV": 0.94, "interface_energy_J_per_m2": 1.19, "rough_electron_barriers_at_the_semiconductors_upper_and_lower_faces_from_the_field_in_its_middle_eV": [0.94, 1.08], "k_mesh": [4, 4, 1], "largest_force_eV_per_angstrom": 0.086, "relaxation_settled": true, "thickest_mixed_layer_angstrom": 0.0, "contact_atoms": 41, "contact_atoms_over_3.6_angstrom_from_the_semiconductors": 28, "structure_from_the_learned_potential": {"lattice_angstrom": [[3.205, 6.409, 0.0], [-6.409, 3.205, 0.0], [1.546, -2.136, 38.81]], "species": ["Y", "Y", "Ir", "Ir", "Ir", "Ir", "Y", "Ir", "Ir", "Ir", "Y", "Y", "P", "P", "P", "P", "P", "B", "B", "B", "B", "B", "P", "P", "P", "P", "P", "B", "B", "B", "B", "B", "P", "P", "P", "P", "P", "B", "B", "B", "B", "B", "P", "P", "P", "P", "P", "B", "B", "B", "B", "B", "P", "P", "P", "P", "P", "B", "B", "B", "B", "B", "P", "P", "P", "P", "P", "B", "B", "B", "B", "B", "P", "P", "P", "P", "P", "B", "B", "B", "B", "B", "P", "P", "P", "P", "P", "B", "B", "B", "B", "B", "P", "P", "P", "P", "P", "B", "B", "B", "B", "B", "P", "P", "P", "P", "P", "B", "B", "B", "B", "B", "P", "P", "P", "P", "P", "Y", "Ir", "Ir", "Ir", "Ir", "Y", "Y", "Ir", "Ir", "Ir", "Ir", "Y", "Y", "Ir", "Ir", "Ir", "Ir", "Y", "Y", "Ir", "Ir", "Ir", "Ir", "Y", "Y", "Ir", "Ir", "Ir", "Ir"], "cartesian_positions_angstrom": [[-3.916, 2.416, -15.056], [1.076, 3.67, -14.917], [-1.144, 1.83, -14.435], [-1.79, 4.231, -14.266], [-2.595, 6.711, -14.178], [-3.369, 9.115, -14.146], [0.113, 6.218, -13.057], [-2.33, 2.56, -12.275], [-1.699, 8.201, -11.996], [2.054, 4.563, -11.996], [-3.109, 5.145, -11.885], [0.027, 1.28, -11.853], [1.583, 6.203, -10.292], [-1.536, 6.553, -10.249], [-1.668, 3.328, -10.218], [1.569, 3.246, -10.193], [-4.734, 3.162, -10.15], [-0.04, 3.212, -9.113], [-3.207, 9.608, -9.109], [-3.191, 6.401, -9.092], [0.023, 6.395, -9.096], [-3.183, 3.218, -9.005], [-0.013, 1.601, -7.963], [-3.2, 8.009, -7.957], [-0.029, 4.807, -7.943], [-3.161, 1.586, -7.933], [-3.2, 4.824, -7.91], [-1.589, 8.004, -6.818], [1.595, 4.804, -6.82], [-4.818, 4.818, -6.81], [-1.586, 1.6, -6.792], [-1.605, 4.811, -6.784], [-4.805, 3.204, -5.682], [1.595, 3.208, -5.673], [1.607, 6.403, -5.672], [-1.598, 3.204, -5.661], [-1.601, 6.414, -5.664], [0.003, 6.411, -4.533], [-3.204, 3.205, -4.535], [-3.208, 6.411, -4.535], [0.003, -0.004, -4.537], [0.001, 3.207, -4.529], [-3.205, 1.602, -3.399], [-3.205, 4.807, -3.399], [-3.205, 8.012, -3.399], [0.0, 1.602, -3.399], [0.0, 4.807, -3.399], [1.602, 4.807, -2.266], [-1.602, 1.602, -2.266], [-1.602, 4.807, -2.266], [-1.602, 8.012, -2.266], [-4.807, 4.807, -2.266], [1.602, 6.409, -1.133], [-1.602, 3.205, -1.133], [-1.602, 6.409, -1.133], [-4.807, 3.205, -1.133], [1.602, 3.205, -1.133], [-3.205, 6.409, 0.0], [0.0, 0.0, 0.0], [0.0, 3.205, 0.0], [0.0, 6.409, 0.0], [-3.205, 3.205, 0.0], [-3.205, 8.012, 1.133], [0.0, 1.602, 1.133], [0.0, 4.807, 1.133], [-3.205, 1.602, 1.133], [-3.205, 4.807, 1.133], [-1.602, 4.807, 2.266], [-1.602, 8.012, 2.266], [-4.807, 4.807, 2.266], [1.602, 4.807, 2.266], [-1.602, 1.602, 2.266], [-1.602, 6.409, 3.399], [-4.807, 3.205, 3.399], [1.602, 3.205, 3.399], [1.602, 6.409, 3.399], [-1.602, 3.205, 3.399], [-0.0, 3.207, 4.536], [-0.0, 6.411, 4.535], [-3.205, 3.204, 4.535], [-3.203, 6.407, 4.535], [-0.0, -0.0, 4.536], [0.002, 4.812, 5.671], [-3.208, 1.602, 5.672], [-3.208, 4.803, 5.67], [-3.205, 8.007, 5.67], [-0.003, 1.605, 5.67], [-1.603, 4.805, 6.802], [-4.811, 4.813, 6.807], [-1.606, 1.598, 6.806], [1.606, 4.8, 6.808], [-1.606, 8.017, 6.809], [-1.615, 6.408, 7.935], [-1.597, 3.201, 7.938], [1.616, 6.399, 7.939], [-4.815, 3.218, 7.944], [1.593, 3.202, 7.954], [0.001, 6.368, 9.034], [-3.202, 3.231, 9.05], [-3.217, 6.449, 9.087], [-0.01, 3.17, 9.101], [-6.402, 3.216, 9.108], [0.011, 7.992, 10.084], [-0.023, 4.759, 10.201], [-3.203, 4.858, 10.211], [-3.212, 8.051, 10.259], [0.006, 1.579, 10.315], [-1.514, 7.996, 11.256], [-1.702, 1.571, 11.341], [-1.611, 4.82, 11.358], [1.53, 4.815, 11.364], [-4.724, 4.836, 11.463], [-4.223, 3.09, 12.411], [-1.419, 6.452, 12.458], [-1.984, 3.205, 12.44], [1.048, 6.382, 12.47], [-4.638, 6.526, 12.61], [0.051, 1.136, 13.655], [-2.919, 7.086, 14.071], [-4.287, 2.399, 14.633], [0.827, 3.638, 14.725], [-1.801, 2.975, 14.728], [0.713, 6.442, 15.342], [-3.646, 4.972, 15.666], [-0.284, 2.067, 16.627], [-1.754, 7.001, 16.657], [-5.997, 2.881, 16.504], [-0.931, 4.524, 16.679], [1.779, 4.148, 17.618], [-3.033, 2.469, 17.62], [-0.243, 6.123, 18.672], [-5.03, 4.428, 18.52], [-1.056, 0.509, 18.625], [-2.655, 5.334, 18.575], [-2.25, 8.116, 19.642], [-0.633, 3.305, 19.599], [1.37, 5.306, 20.647], [-3.436, 3.707, 20.577], [-2.616, 1.297, 20.651], [-4.301, 6.081, 20.552], [0.168, 0.928, 21.623], [-1.467, 5.683, 21.622], [-1.836, 2.945, 22.592], [-3.43, 7.559, 22.615], [0.589, 3.766, 22.712], [-4.268, 2.136, 22.545]]}, "structure_relaxed_in_r2scan": {"lattice_angstrom": [[3.205, 6.409, 0.0], [-6.409, 3.205, 0.0], [1.504, -2.229, 38.817]], "species": ["Y", "Y", "Ir", "Ir", "Ir", "Ir", "Y", "Ir", "Ir", "Ir", "Y", "Y", "P", "P", "P", "P", "P", "B", "B", "B", "B", "B", "P", "P", "P", "P", "P", "B", "B", "B", "B", "B", "P", "P", "P", "P", "P", "B", "B", "B", "B", "B", "P", "P", "P", "P", "P", "B", "B", "B", "B", "B", "P", "P", "P", "P", "P", "B", "B", "B", "B", "B", "P", "P", "P", "P", "P", "B", "B", "B", "B", "B", "P", "P", "P", "P", "P", "B", "B", "B", "B", "B", "P", "P", "P", "P", "P", "B", "B", "B", "B", "B", "P", "P", "P", "P", "P", "B", "B", "B", "B", "B", "P", "P", "P", "P", "P", "B", "B", "B", "B", "B", "P", "P", "P", "P", "P", "Y", "Ir", "Ir", "Ir", "Ir", "Y", "Y", "Ir", "Ir", "Ir", "Ir", "Y", "Y", "Ir", "Ir", "Ir", "Ir", "Y", "Y", "Ir", "Ir", "Ir", "Ir", "Y", "Y", "Ir", "Ir", "Ir", "Ir"], "cartesian_positions_angstrom": [[-3.894, 2.502, -15.142], [1.101, 3.794, -14.948], [-1.097, 1.945, -14.456], [-1.793, 4.347, -14.287], [-2.549, 6.792, -14.149], [-3.382, 9.232, -14.257], [0.153, 6.342, -13.043], [-2.364, 2.698, -12.38], [-1.713, 8.532, -12.305], [2.122, 4.721, -11.967], [-3.014, 5.271, -11.812], [0.016, 1.383, -11.803], [1.598, 6.244, -10.266], [-1.527, 6.839, -10.144], [-1.689, 3.381, -10.228], [1.559, 3.23, -10.245], [-4.758, 2.766, -10.083], [-0.042, 3.206, -9.135], [-3.222, 9.56, -9.089], [-3.221, 6.434, -9.086], [0.051, 6.424, -9.069], [-3.18, 3.16, -9.008], [0.002, 1.591, -7.977], [-3.239, 7.993, -7.909], [-0.037, 4.807, -7.959], [-3.137, 1.582, -7.879], [-3.215, 4.808, -7.946], [-1.596, 7.993, -6.804], [1.571, 4.8, -6.797], [-4.816, 4.811, -6.818], [-1.563, 1.592, -6.774], [-1.616, 4.804, -6.806], [-4.805, 3.201, -5.68], [1.587, 3.199, -5.667], [1.606, 6.401, -5.657], [-1.592, 3.204, -5.663], [-1.608, 6.402, -5.664], [-0.002, 6.409, -4.531], [-3.203, 3.203, -4.538], [-3.211, 6.407, -4.535], [0.005, -0.007, -4.533], [-0.002, 3.206, -4.526], [-3.205, 1.602, -3.399], [-3.205, 4.807, -3.399], [-3.205, 8.012, -3.399], [0.0, 1.602, -3.399], [0.0, 4.807, -3.399], [1.602, 4.807, -2.266], [-1.602, 1.602, -2.266], [-1.602, 4.807, -2.266], [-1.602, 8.012, -2.266], [-4.807, 4.807, -2.266], [1.602, 6.409, -1.133], [-1.602, 3.205, -1.133], [-1.602, 6.409, -1.133], [-4.807, 3.205, -1.133], [1.602, 3.205, -1.133], [-3.205, 6.409, 0.0], [0.0, 0.0, 0.0], [0.0, 3.205, 0.0], [0.0, 6.409, 0.0], [-3.205, 3.205, 0.0], [-3.205, 8.012, 1.133], [0.0, 1.602, 1.133], [0.0, 4.807, 1.133], [-3.205, 1.602, 1.133], [-3.205, 4.807, 1.133], [-1.602, 4.807, 2.266], [-1.602, 8.012, 2.266], [-4.807, 4.807, 2.266], [1.602, 4.807, 2.266], [-1.602, 1.602, 2.266], [-1.602, 6.409, 3.399], [-4.807, 3.205, 3.399], [1.602, 3.205, 3.399], [1.602, 6.409, 3.399], [-1.602, 3.205, 3.399], [0.0, 3.206, 4.534], [0.0, 6.41, 4.533], [-3.204, 3.201, 4.532], [-3.202, 6.406, 4.533], [-0.0, -0.001, 4.534], [0.005, 4.81, 5.667], [-3.204, 1.6, 5.669], [-3.203, 4.801, 5.665], [-3.201, 8.007, 5.667], [-0.0, 1.604, 5.667], [-1.597, 4.804, 6.796], [-4.806, 4.81, 6.799], [-1.603, 1.596, 6.803], [1.611, 4.799, 6.802], [-1.602, 8.014, 6.805], [-1.605, 6.405, 7.929], [-1.595, 3.202, 7.932], [1.62, 6.396, 7.935], [-4.809, 3.218, 7.938], [1.604, 3.198, 7.943], [0.008, 6.367, 9.03], [-3.2, 3.233, 9.049], [-3.207, 6.436, 9.079], [0.001, 3.167, 9.082], [-6.396, 3.212, 9.103], [0.016, 7.994, 10.081], [-0.007, 4.751, 10.186], [-3.195, 4.857, 10.22], [-3.197, 8.035, 10.242], [0.013, 1.585, 10.293], [-1.507, 7.983, 11.252], [-1.689, 1.58, 11.324], [-1.587, 4.807, 11.346], [1.559, 4.804, 11.349], [-4.744, 4.841, 11.464], [-4.244, 3.084, 12.403], [-1.379, 6.419, 12.439], [-2.0, 3.208, 12.43], [1.11, 6.381, 12.419], [-4.646, 6.539, 12.635], [0.03, 1.15, 13.704], [-2.897, 6.966, 14.009], [-4.381, 2.432, 14.613], [0.746, 3.658, 14.726], [-1.842, 3.033, 14.706], [0.593, 6.474, 15.271], [-3.722, 4.993, 15.68], [-0.367, 2.112, 16.669], [-1.834, 7.049, 16.662], [-6.01, 2.948, 16.542], [-1.01, 4.56, 16.68], [1.731, 4.204, 17.591], [-3.094, 2.507, 17.626], [-0.296, 6.179, 18.648], [-5.091, 4.483, 18.543], [-1.095, 0.532, 18.629], [-2.7, 5.369, 18.587], [-2.302, 8.147, 19.647], [-0.68, 3.339, 19.582], [1.294, 5.322, 20.599], [-3.461, 3.742, 20.556], [-2.643, 1.341, 20.614], [-4.358, 6.12, 20.54], [0.137, 0.946, 21.62], [-1.516, 5.715, 21.628], [-1.883, 2.965, 22.586], [-3.516, 7.642, 22.588], [0.542, 3.773, 22.674], [-4.293, 2.127, 22.516]]}}], "notes_on_the_results": {"notes": ["in cell 1 the two interfaces together are rich in the semiconductor's anions, as the search could choose among a face's endings and add atoms; a real contact with fewer to draw on could have another barrier", "the search could add or remove atoms at the chemical potentials given, as if from a reservoir, and the interface energy includes what that gained; had the two crystals been their only source, with pure elements left over, the same cells would give 1.67 J/m², or less if those elements reacted in turn"]}, "run_times": ["structure search with the learned potential PET-MAD (146 atoms): 760 s on 16 vCPUs (AMD EPYC).", "r²SCAN relaxation in our DFT code (146 atoms): 201 s on 16 vCPUs (AMD EPYC).", "r²SCAN single point in our DFT code (146 atoms): 461 s on 16 vCPUs (Intel Xeon)."]}